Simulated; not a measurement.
{"material": "amorphous Hf₇₁Zr₁₅Nb₁₄ oxide", "family": "amorphous high-κ oxides", "design": {"base": "Hf", "second": "Zr", "second_percent": 15, "third": "Nb", "third_percent": 14, "fourth": null, "fourth_percent": 0, "nitrogen": 0}, "nominal_atomic_percent": {"Hf": 23.13, "Nb": 4.56, "O": 67.43, "Zr": 4.89}, "method": "One cell of this glass, which learned potentials quenched from the melt and DFT then relaxed. One cell's values scatter about the glass's. Springs kept the hot anions from pairing. So fast a quench leaves more disorder than a real glass has, and the composition may really crystallise or unmix. VASP then calculated the cells in r²SCAN+rVV10 at one k-point, without spin. A cell counts as relaxed if no force is over 0.15 eV/Å. A learned potential proposes how the ions follow a strain or a field, and directions in which it slides are pinned. That can leave one cell's modulus a fifth too high. The moduli are Voigt's averages, an upper bound. Neighbours are counted within 1.32 times the cation's usual distance to its three nearest anions, and their means are over the cations. The mean bond length averages each kind of bond's median. The formation energy is from the elements' crystals and molecules, whose runs had their own cutoff and k-meshes, with no correction. The electrons' responses are plain r²SCAN's. The spectrum is of independent electrons on a finer mesh, with the empty bands raised by HSE06's shift. Tauc's line is fitted where α is 30,000 to 200,000 per cm, and no gap is given where it ends well below the cells' lowest transitions. The index is at 633 nm, from ε∞ in a finite field, with that spectrum's dispersion.", "check_against_measurements": {"summary": "Against measurements on dense films and bulk glasses of oxides and oxynitrides, this method's mean error, and its root-mean-square error in a change, were: density 1% low and 5% (45 cases); Young's modulus 18% low and 21% (29 cases); index 1% high and 3% (34 cases); dielectric constant κ 3% low and 37% (76 cases); Tauc gap 13% low and 23% (31 cases, and 1 with no value). Over amorphous materials of all sorts, they were 1% high and 2% for 50 bond lengths, and 1% high and 13% for 53 coordination numbers. No formation energy or thermal conductivity was compared.", "properties": {"density": {"bar": "met", "least_change_taken_as_resolved": "12%"}, "Young's modulus": {"bar": "missed, with an error in a change of 21% (23% among films), against a bar of 11% and 64% for predicting no change", "least_change_taken_as_resolved": "26%"}, "refractive index": {"bar": "missed, with an error in a change of 4.1% among films, against a bar of 3.5% and 19% for predicting no change", "least_change_taken_as_resolved": "7%"}, "dielectric constant κ": {"bar": "missed, with an error in a change of 37% (45% among films), against a bar of 15% and 90% for predicting no change", "least_change_taken_as_resolved": "57%"}, "Tauc gap": {"bar": "missed, with an error in a change of 23%, against a bar of 9% and 39% for predicting no change", "least_change_taken_as_resolved": "26%"}, "mean bond length": {"bar": "missed, with an error in a change of 2.7% among films, against a bar of 2% and 22% for predicting no change", "least_change_taken_as_resolved": "4%"}, "mean coordination number": {"bar": "missed, with an error in a change of 13% (15% among films), against a bar of 10% and 69% for predicting no change", "least_change_taken_as_resolved": "17%"}}}, "atoms_in_the_cell": {"Hf": 23, "Nb": 4, "O": 66, "Zr": 5}, "density_g_per_cm3": 8.309, "youngs_modulus_gpa": 113.808, "mean_coordination": 6.469, "mean_bond_length_angstrom": 2.099, "formation_energy_ev_per_atom": -3.599, "bulk_modulus_gpa": 77.374, "shear_modulus_gpa": 45.347, "failures": [], "structure_from_the_learned_potential": {"cubic_cell_side_angstrom": 10.683, "positions_angstrom": {"Hf": [[0.164, 7.236, 8.084], [7.482, 0.163, 10.426], [9.105, 2.61, 4.285], [4.314, 5.016, 5.235], [0.72, 4.399, 2.408], [5.255, 8.506, 1.778], [0.912, 4.378, 5.998], [3.832, 10.335, 4.91], [8.354, 5.356, 6.224], [2.367, 6.96, 0.709], [4.504, 2.184, 10.124], [5.952, 2.171, 4.992], [9.948, 2.137, 0.526], [8.878, 2.366, 7.951], [7.893, 10.513, 2.961], [3.304, 1.693, 2.424], [5.653, 10.077, 7.793], [7.265, 4.589, 10.531], [0.523, 10.122, 2.765], [7.575, 5.728, 2.967], [6.141, 7.808, 4.859], [5.714, 4.911, 7.928], [8.489, 10.276, 6.445]], "Nb": [[3.514, 7.549, 7.0], [1.533, 4.04, 9.379], [10.133, 7.624, 4.463], [9.708, 7.357, 1.208]], "O": [[9.771, 9.071, 8.269], [4.703, 8.91, 3.611], [4.585, 6.64, 1.111], [7.549, 4.044, 7.722], [6.467, 10.092, 1.535], [4.125, 8.62, 8.512], [5.565, 5.855, 3.772], [9.385, 0.781, 9.667], [9.813, 0.65, 3.755], [9.349, 8.851, 2.791], [6.787, 6.188, 9.283], [3.861, 5.744, 7.466], [1.012, 8.281, 3.761], [0.492, 0.512, 1.023], [4.853, 8.985, 6.213], [8.735, 8.978, 0.121], [4.074, 7.073, 5.257], [4.012, 3.175, 1.148], [2.512, 5.552, 10.024], [1.546, 8.25, 9.54], [6.534, 4.417, 1.702], [0.013, 3.94, 4.243], [2.41, 10.53, 6.278], [8.913, 6.63, 7.661], [9.85, 7.052, 9.898], [4.701, 1.052, 3.755], [7.788, 4.233, 4.443], [9.664, 6.244, 2.959], [4.524, 3.532, 3.814], [7.28, 9.715, 4.778], [8.572, 0.859, 1.342], [0.864, 5.248, 7.959], [8.674, 3.301, 9.998], [2.351, 0.046, 3.376], [10.409, 6.206, 5.734], [1.494, 0.174, 9.172], [7.266, 8.794, 7.231], [3.512, 0.754, 0.609], [5.218, 0.725, 6.169], [10.071, 0.875, 6.93], [5.236, 3.587, 6.394], [0.596, 8.673, 1.136], [2.544, 5.518, 2.225], [8.049, 6.898, 4.79], [8.166, 6.147, 0.942], [6.823, 7.663, 2.75], [7.322, 1.709, 3.52], [0.821, 3.574, 0.412], [3.393, 8.792, 0.847], [0.484, 6.146, 1.084], [6.302, 6.13, 6.368], [6.359, 1.743, 10.495], [6.41, 9.256, 9.636], [2.398, 5.094, 4.99], [4.354, 0.53, 8.863], [9.803, 9.0, 5.617], [1.731, 7.765, 6.843], [1.77, 2.777, 2.751], [9.591, 3.6, 6.374], [5.445, 4.035, 9.709], [1.888, 2.722, 6.36], [9.555, 3.269, 2.182], [7.906, 1.703, 5.916], [7.418, 0.581, 8.14], [2.905, 2.906, 8.962], [0.182, 2.733, 8.648]], "Zr": [[4.508, 4.858, 2.119], [1.334, 1.141, 7.333], [7.95, 7.884, 9.04], [3.113, 9.871, 9.845], [10.638, 9.753, 10.07]]}}, "structure_relaxed_by_dft": {"cubic_cell_side_angstrom": 10.617, "positions_angstrom": {"Hf": [[0.109, 7.2, 7.93], [7.421, 0.218, 10.396], [9.084, 2.553, 4.288], [4.164, 4.976, 5.119], [0.702, 4.434, 2.424], [5.278, 8.466, 1.677], [0.867, 4.323, 6.015], [3.871, 10.262, 4.847], [8.255, 5.3, 6.205], [2.301, 6.972, 0.666], [4.484, 2.195, 10.075], [5.987, 2.154, 5.022], [9.93, 2.112, 0.589], [8.845, 2.332, 7.948], [7.867, 10.416, 2.972], [3.302, 1.804, 2.482], [5.609, 9.988, 7.748], [7.194, 4.417, 10.406], [0.588, 10.039, 2.757], [7.549, 5.585, 2.922], [6.103, 7.711, 4.779], [5.599, 4.91, 7.859], [8.488, 10.167, 6.484]], "Nb": [[3.449, 7.536, 6.904], [1.563, 4.018, 9.346], [10.113, 7.54, 4.444], [9.608, 7.302, 1.201]], "O": [[9.646, 9.074, 8.177], [4.744, 8.854, 3.533], [4.551, 6.638, 0.999], [7.433, 3.979, 7.741], [6.42, 10.12, 1.563], [4.079, 8.597, 8.425], [5.533, 5.793, 3.713], [9.354, 0.798, 9.636], [9.807, 0.623, 3.749], [9.329, 8.769, 2.799], [6.702, 6.116, 9.252], [3.756, 5.713, 7.353], [1.059, 8.193, 3.755], [0.511, 0.45, 1.018], [4.862, 8.89, 6.142], [8.634, 8.95, 0.195], [4.001, 7.037, 5.153], [3.852, 3.224, 1.082], [2.551, 5.502, 9.97], [1.568, 8.185, 9.457], [6.467, 4.356, 1.658], [10.577, 3.953, 4.249], [2.487, 10.439, 6.275], [8.8, 6.548, 7.677], [9.833, 7.198, 9.818], [4.733, 1.092, 3.77], [7.666, 4.133, 4.461], [9.651, 6.164, 2.944], [4.306, 3.527, 3.672], [7.273, 9.599, 4.782], [8.546, 0.849, 1.366], [0.863, 5.258, 7.956], [8.749, 3.29, 9.922], [2.391, 0.068, 3.373], [10.307, 6.161, 5.79], [1.482, 0.166, 9.127], [7.204, 8.713, 7.267], [3.559, 0.782, 0.669], [5.24, 0.704, 6.175], [10.061, 0.87, 6.888], [5.163, 3.602, 6.284], [0.632, 8.558, 1.155], [2.502, 5.558, 2.217], [8.011, 6.794, 4.727], [8.194, 5.98, 0.868], [6.839, 7.548, 2.616], [7.322, 1.671, 3.527], [0.843, 3.546, 0.428], [3.359, 8.775, 0.884], [0.44, 6.066, 0.979], [6.238, 6.127, 6.333], [6.423, 1.937, 10.45], [6.301, 9.198, 9.692], [2.241, 5.137, 4.914], [4.381, 0.548, 8.852], [9.783, 8.899, 5.611], [1.666, 7.754, 6.72], [1.643, 2.727, 2.743], [9.497, 3.582, 6.365], [5.297, 4.064, 9.638], [1.933, 2.694, 6.213], [9.439, 3.298, 2.193], [7.876, 1.653, 5.931], [7.39, 0.55, 8.158], [2.903, 2.844, 8.854], [0.247, 2.741, 8.513]], "Zr": [[4.456, 4.891, 2.003], [1.404, 1.159, 7.295], [7.838, 7.806, 9.045], [3.11, 9.853, 9.826], [10.556, 9.636, 9.992]]}}, "run_times": ["melt and quench on the learned potential PET-MAD-S 1.6 (with VASP's single points, to correct its pressure), 6 runs (98 to 102 atoms): 8,317 to 11,245 s each on 4 vCPUs (AMD EPYC).", "r²SCAN+rVV10 relaxation in VASP, 6 runs (98 to 102 atoms): 352 to 1,061 s each on 16 vCPUs (AMD EPYC, Intel Xeon).", "r²SCAN response to a field in VASP, 4 runs (98 to 102 atoms): 1,779 to 2,321 s each on 16 vCPUs (AMD EPYC, Intel Xeon).", "r²SCAN+rVV10 force constants in VASP, 4 runs (98 to 102 atoms): 616 to 1,087 s each on 16 vCPUs (AMD EPYC, Intel Xeon).", "r²SCAN+rVV10 elastic constants in VASP, 6 runs (98 to 102 atoms): 953 to 2,432 s each on 16 vCPUs (AMD EPYC, Intel Xeon).", "HSE06 levels in VASP, 4 runs (98 to 102 atoms): 232 to 462 s each on 16 vCPUs (AMD EPYC, Intel Xeon).", "r²SCAN optical spectrum in VASP, 4 runs (98 to 102 atoms): 616 to 995 s each on 16 vCPUs (Intel Xeon)."]}